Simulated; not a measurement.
{"formula": "Sc2SeS2", "space_group": "Immm", "property": "point defect", "of": {"defect": "S on Se's site"}, "method": {"name": "r²SCAN supercell at one k-point, searched from several starting structures in PBEsol, corrected for its size, and set against HSE06's band edges", "program": "VASP 6.6.1, with our DFT code for the band edges and the permittivity, and pydefect 0.10.1 for the correction", "known_error": "This sort of defect wasn't checked systematically, but donors' levels deeper than 0.1 eV were 0.4 eV from measured ones on average, and anion vacancies' 0.6 eV; formation energies were 0.5 eV off for Schottky and Frenkel pairs, nearly all in halides, and a like calculation of neutral oxygen vacancies was 0.8 eV off."}, "notes": ["Charges from +2 to −2 were calculated, in a supercell of 50 atoms whose images lie 10.9 Å apart. There, at one mean-value k-point, away from Γ, VASP relaxed 16 defect structures with PBEsol, and then, with r²SCAN, the best at each charge that the defect held. A relaxation stops, often at its first step in the second functional, once it is predicted to gain under 4 meV more in the first or 8 meV in the second, and that gain is counted. One that runs out of steps may have up to 50 meV left. The size correction (after Kumagai and Oba) uses a static permittivity of 15 to 22 by axis.", "The remaining notes are on the crystal's structure and ground state.", "The gap in r²SCAN is typically 20 to 30% too narrow, by our tests."], "caution": "Some of these results are doubtful; see the notes after them.", "structure": {"cell": {"a": 3.765, "b": 5.112, "c": 11.86}, "sites": [["Sc", "4i", 0, 0, 0.1631], ["Se", "2b", 0, 0.5, 0.5], ["S", "4j", 0.5, 0, 0.3098]], "relaxed_in": "r²SCAN", "starting_structure": "a calculated one, made by putting other elements into a structure from the Materials Project or the Crystallography Open Database and relaxing it with the learned potential PET-OMat"}, "values": {"host_band_gap_eV": 2.13, "stable_charges": [0], "transition_levels": [], "formation_energy_with_fermi_level_at_valence_band_top_eV": {"+2": 0.81, "0": 0.1, "-1": 2.56}, "formation_energy_with_fermi_level_in_mid_gap_eV": 0.1, "growth_for_these_energies": {"favours_the_defect": "most", "chemical_potentials_from_elements_at_0_K_eV": {"S": -0.38, "Se": 0.0}, "in_equilibrium_with": ["the phases into which the crystal would decompose, in its place", "solid Sc₂S₃ from the Materials Project", "solid Sc₂Se₃ from the Materials Project"]}}, "ground_state": {"method": "r²SCAN", "program": "our DFT code", "energy_above_hull_meV_per_atom": 13, "magnetic_order": "none"}, "notes_on_the_results": {"notes": ["Aligned by the mean electrostatic potential, HSE06's valence-band top lies 0.27 eV below r²SCAN's, and its conduction-band bottom 0.28 eV above r²SCAN's, whose gap is 1.59 eV with the supercell's settings. Unless it is said below, a deep level stays put while those edges move, so its depth changes by that edge's shift.", "The defect is neutral at every Fermi level, with no level in the gap. No positive state was found to be stable in the gap (though the crossing (+2/0) lies only 0.35 eV inside the valence band). No negative state was found to be stable in the gap (though the crossing (0/−1) lies only 0.33 eV inside the conduction band).", "At a charge of 0, it has 4 Sc at 2.63 Å, where Se had 4 Sc at 2.70 Å.", "At a charge of +2 it or the atoms near it can rearrange, but the best such structure that was found misses being stable by 0.70 eV where it comes nearest: it has 4 Sc at 2.62 Å, where Se had 4 Sc at 2.70 Å, and two S have formed a bond of 2.14 Å.", "These energies put the crystal 13 meV per atom above its competing phases of other formulas, which is within the functional's error, so it is taken as level with them, which narrows the chemical potentials' range or fixes them.", "At a charge of −1, where it isn't stable, the last carriers may be the band's own, which only so small a cell holds near the defect. An electron that might trap itself beside it wasn't sought. Only the nearest neighbours are listed, so longer bonds may be left out."]}, "run_times": {"this_property": ["Our DFT code, r²SCAN single point (5 atoms, 72 k-points): 5 s on 4 vCPUs (AMD EPYC).", "Our DFT code, HSE06 single point with band energies (5 atoms, 72 k-points, bands at 3 k-points): 80 s on 16 vCPUs (AMD EPYC).", "Our DFT code, r²SCAN single point with band energies (5 atoms, 243 k-points, bands at 4 k-points): 9 s on 4 vCPUs (AMD EPYC).", "Our DFT code, r²SCAN DFPT Γ-point phonons, permittivity and Born charges with their ground state (5 atoms, 144 k-points, further k-points of its own for the field's response): 17 s on 16 vCPUs (AMD EPYC).", "pydefect, finite-size charge corrections, 20 runs: 2 to 4 s each on 4 vCPUs, summing to 54 s.", "Its runs, timed or not, include those on the perfect crystal, and any on an element, but not those behind its hull of competing phases."]}}